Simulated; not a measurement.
{"formula": "Np2SnF11", "space_group": "Ibam", "property": "electric field gradients and quadrupole couplings", "method": {"name": "r²SCAN+U (U = 1 eV on Np)", "program": "dft", "known_error": "In our tests on 74 crystals, none a known magnet or with a U, 83 quadrupole couplings lay typically 10% from the measured ones, but small ones can be far off, and in four salts with nearly degenerate d orbitals Fe's Mössbauer splittings were mostly 1.6 to 3 times too large."}, "notes": ["The gradients are for atoms at rest. Vzz is the tensor's principal value of largest size. A site's number counts its element's sites in the structure's order.", "Spin–orbit coupling is left out, which can move the gradients at and beside Np and Sn. In our tests it moved some heavy elements' by next to nothing, and Bi's in Bi₂Se₃ by over half.", "The gradients are those of the magnetic state, whose order, uneven filling of the orbitals or slight distortion can give a site a gradient or an asymmetry that the structure's symmetry forbids. Where it makes a site's atoms differ, the largest is given.", "The remaining notes are on the crystal's structure and ground state.", "The ground state's moments on neptunium are the spins alone, without the orbital moments that spin–orbit coupling brings. The real moments on neptunium, and their order, may be quite different, or they may vanish.", "r²SCAN+U can choose the wrong magnetic order, or give one to a crystal that really has none."], "caution": "Some of these results are doubtful; see the notes after them.", "structure": {"cell": {"a": 8.316, "b": 10.335, "c": 10.495}, "sites": [["Np", "8j", 0.1488, 0.3181, 0], ["Sn", "4a", 0, 0, 0.25], ["F", "4d", 0.5, 0, 0], ["F", "8j", 0.1264, 0.7095, 0], ["F", "16k", 0.0856, 0.1599, 0.1472], ["F", "16k", 0.1961, 0.0651, 0.3573]], "relaxed_in": "r²SCAN+U (U = 1 eV on Np)", "starting_structure": "a calculated one from the Alexandria database"}, "values": {"sites": {"Np": {"Vzz_1e21_V_per_m2": null}, "Sn": {"Vzz_1e21_V_per_m2": 5.65, "asymmetry": 0.02}, "F1": {"Vzz_1e21_V_per_m2": -7.25, "asymmetry": 0.68, "Vzz_axis": "at 86° to its shortest bond (to Np)"}, "F2": {"Vzz_1e21_V_per_m2": 5.84, "asymmetry": 0.41, "Vzz_axis": "towards a neighbouring Np"}, "F3": {"Vzz_1e21_V_per_m2": 12.5, "asymmetry": 0.22, "Vzz_axis": "along its bonds to Np and Sn"}, "F4": {"Vzz_1e21_V_per_m2": 12.4, "asymmetry": 0.11, "Vzz_axis": "towards a neighbouring Sn"}}}, "ground_state": {"method": "r²SCAN+U", "program": "dft", "energy_above_hull_meV_per_atom": 119, "magnetic_order": "ferromagnetic", "kind_of_order_is_decided_in_this_method": false}, "notes_on_the_results": {"notes": ["In 10²¹ V/m², Vzz comes out as +61.0 (asymmetry 0.29) at Np. That isn't given as a value, since the f shell may be partly filled, and this calculation can't be relied on for which of its orbitals are filled.", "By Löwdin's projections, F1's p orbital along the axis of Vzz holds 1.90 electrons, and the two across it 1.82 each on average; F3's p orbital along the axis of Vzz holds 1.75 electrons, and the two across it 1.93 each on average; F4's p orbital along the axis of Vzz holds 1.75 electrons, and the two across it 1.92 each on average. These counts move charge from anions to cations, so they compare only between sites with like neighbours, and to about 0.03 electron. In our tests an imbalance of under 0.2 electron followed the gradient poorly.", "At Sn, a coarser mesh of k-points may change the gradient by up to a quarter, or by 0.04 × 10²¹ V/m² where it is small.", "The remaining notes are on the crystal's structure and ground state.", "The magnetic order is undecided, since a further order might lie lower by a rougher run, and the search that included it couldn't be completed.", "The electrons with a U may settle in several states, and this is the lowest that a search found in this cell.", "The ground state's Fermi level lies less than 0.1 eV above a gap of about 0.7 eV, with 2 electrons between them for every 28 atoms, and about 0.2 eV below a gap of about 1.3 eV, with 2 holes between them for every 28 atoms.", "The crystal comes out as a metal with its U, which suits insulators: a U favours moments, and an order of charges or orbitals that would open a gap can be missed."]}, "run_times": {"this_property": ["r²SCAN+U single point with electric field gradients, 2 runs (28 atoms, spin-polarised): 74 s (5×5×5 k-mesh) and 2.8 min (256 k-points) on 16 vCPUs (AMD EPYC).", "r²SCAN+U single point (28 atoms, 6×6×6 k-mesh, spin-polarised): 4.7 min on 16 vCPUs (Intel Xeon).", "Together these used 2.3 vCPU-hours."]}}